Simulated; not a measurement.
{"formula": "Zr2Co2Au", "space_group": "P4/mbm", "property": "Bader charges", "method": {"name": "r²SCAN, with Bader's analysis of the density", "program": "our DFT code", "known_error": "In our tests on over 100 crystals, our DFT code's and VASP's mean charges of an element differed by 0.01 e in the median, and by about 0.3 e at most, in perchlorates, where our DFT code's match a calculation with all the electrons."}, "notes": ["A Bader charge is not an oxidation state: in a salt it's usually smaller, and in an alloy it also counts how the atoms share the space.", "Our own script averages the atoms' charges, and gives any maximum of the density on a bond between two like atoms of a non-metal or metalloid to those atoms.", "Electrons between the atoms, as in an electride, count as an atom's unless the density has a maximum there.", "The values leave out spin–orbit coupling.", "The remaining notes are on the crystal's structure and ground state.", "r²SCAN puts the magnetic metals Cr, Fe and Co too low in energy beside many of their compounds, so one that has been made can seem unstable, most of all where that element is among its competing phases.", "r²SCAN can give a metal moments that are too large, or that the real one lacks, and can choose the wrong order."], "values": {"mean_charges_e": {"Zr": 1.55, "Co": -0.92, "Au": -1.27}, "mean_basin_volumes_Å3": {"Zr": 13.6, "Co": 15.7, "Au": 23.6}}, "structure": {"cell": {"a": 7.044, "c": 3.312}, "sites": [["Zr", "4g", 0.1786, 0.6786, 0], ["Co", "4h", 0.3821, 0.8821, 0.5], ["Au", "2b", 0, 0, 0.5]], "relaxed_in": "r²SCAN", "starting_structure": "a calculated one from the Open Quantum Materials Database"}, "ground_state": {"method": "r²SCAN", "program": "our DFT code", "energy_above_hull_meV_per_atom": 26, "magnetic_order": "antiferromagnetic"}, "run_times": {"this_property": ["Our DFT code, r²SCAN single point with Bader charges (10 atoms, 500 k-points, spin-polarised): 63 s on 16 vCPUs (AMD EPYC)."]}}